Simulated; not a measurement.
{"formula": "SrAu3Sb", "space_group": "Cmcm", "property": "Bader charges", "method": {"name": "r²SCAN+rVV10, with Bader's analysis of the density", "program": "our DFT code", "known_error": "In our tests on over 100 crystals, our DFT code's and VASP's mean charges of an element differed by 0.01 e in the median, and by about 0.3 e at most, in perchlorates, where our DFT code's match a calculation with all the electrons."}, "notes": ["Sites are numbered by element in the order of the structure's list, and are given only where an element's atoms differ by 0.05 e or more.", "A Bader charge is not an oxidation state: in a salt it's usually smaller, and in an alloy it also counts how the atoms share the space.", "Our own script averages the atoms' charges, and gives any maximum of the density on a bond between two like atoms of a non-metal or metalloid to those atoms.", "Electrons between the atoms, as in an electride, count as an atom's unless the density has a maximum there.", "The values leave out spin–orbit coupling."], "values": {"mean_charges_e": {"Sr": 1.5, "Au": -0.55, "Sb": 0.16}, "charges_of_unlike_sites_e": {"Au1": -0.64, "Au2": -0.51}, "mean_basin_volumes_Å3": {"Sr": 19.8, "Au": 24.8, "Sb": 25.2}}, "structure": {"cell": {"a": 6.564, "b": 11.1, "c": 6.563}, "sites": [["Sr", "4c", 0, 0.2501, 0.25], ["Au", "4c", 0, 0.8399, 0.25], ["Au", "8e", 0.2111, 0, 0], ["Sb", "4c", 0, 0.606, 0.25]], "relaxed_in": "r²SCAN+rVV10", "starting_structure": "a calculated one from the Alexandria database"}, "ground_state": {"method": "r²SCAN+rVV10", "program": "our DFT code", "energy_above_hull_meV_per_atom": 78, "magnetic_order": "none"}, "run_times": {"this_property": ["Our DFT code, r²SCAN+rVV10 single point with Bader charges (10 atoms, 384 k-points): 16 s on 16 vCPUs (AMD EPYC)."]}}